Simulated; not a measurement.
{"formula": "Y3Al", "space_group": "Pmmn", "property": "orbital make-up of the electronic states", "method": {"name": "r²SCAN, with Löwdin's projections of the states", "program": "our DFT code", "known_error": "In our tests on 61 crystals, our DFT code and VASP agreed within 0.05 eV on a centre and 1 point on a share nine times in ten, but another choice of orbitals often changes a share by 10 to 60% of itself, and typically moves a centre by 0.1 eV, or by 0.3 for an early metal's d and 0.7 for a metal's p."}, "notes": ["Our DFT code projects the states on free atoms' orbitals, made orthogonal by Löwdin's method, and our own script averages over energy, so counts and shares are approximate.", "A shell's centre is the mean energy of the middle 80% of its filled states, over all its element's atoms, and its marks are the means around their 10% and 90% points. Its count includes its share of the bonds, so a formally empty shell has one too.", "Energies are from the Fermi level, and states are counted down to −17 eV. A shell may have gaps between its marks, so its centre is a mean and needn't be a level. Weight in a distant band can pull a mark far out, and the centre too.", "Densities of states are of both spins, and are converged to about 5%, except beside narrow peaks and in dips. Those at the Fermi level are averaged over about 0.1 eV, so beside a steep edge they take in its tail.", "The rest of the states lies in shells that aren't named, such as most elements' outer s, or in no orbital, as between the atoms. Most metals' empty p shells aren't projected on, so their neighbours' counts and shares take in part of that weight.", "The d shell of Y is wide enough to take in part of the neighbours' states, so its weight in the filled states and at the Fermi level can be too high."], "values": {"filled_shells": {"Y 4d": {"electrons_per_atom": 2.1, "centre_eV": -1.16, "lower_mark_eV": -3.3, "upper_mark_eV": -0.2}, "Al 3p": {"electrons_per_atom": 2.4, "centre_eV": -1.69, "lower_mark_eV": -3.0, "upper_mark_eV": -0.6}}, "states_at_the_fermi_level_per_eV_per_atom": 0.92, "mean_states_per_eV_per_atom_in_ranges_from_the_fermi_level": {"−1.5 to 0 eV": 1.01, "−0.3 to 0 eV": 1.05, "0 to 0.3 eV": 1.05, "0 to 1.5 eV": 0.94}, "shares_at_the_fermi_level_percent": {"Y 4d": 80, "Al 3p": 10, "the rest": 10}, "states_at_the_fermi_level_per_eV_per_atom_of_its_element": {"Y 4d": 0.98, "Al 3p": 0.38}}, "structure": {"origin_choice": 2, "cell": {"a": 5.317, "b": 6.656, "c": 6.22}, "sites": [["Y", "2a", 0.25, 0.25, 0.1213], ["Y", "4e", 0.25, 0.0062, 0.6567], ["Al", "2b", 0.25, 0.75, 0.1674]], "relaxed_in": "r²SCAN", "starting_structure": "a calculated one from the Alexandria database"}, "ground_state": {"method": "r²SCAN", "program": "our DFT code", "energy_above_hull_meV_per_atom": 70, "magnetic_order": "none"}, "notes_on_the_results": {"notes": ["Within 1.5 eV of the Fermi level the density of states, per eV and atom and averaged over about 0.1 eV, is highest (1.53) at −1.25 eV. It stays above half of that from −1.43 to −1.07 eV. Within 1.5 eV of the Fermi level it is lowest (0.51) at +1.05 eV.", "The remaining notes are on the crystal's structure and ground state.", "Another structure of this formula, one from Alexandria in space group Immm, lies 36 meV per atom below the crystal."]}, "run_times": {"this_property": ["Our DFT code, r²SCAN single point with density of states (8 atoms, 252 k-points, 1,430-point k-mesh for the density of states): 37 s on 16 vCPUs (Intel Xeon)."]}}